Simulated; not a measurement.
{"material": "amorphous Si₀.₆Mg₀.₄O₁.₆ on GaN", "family": "amorphous insulators on GaN and silicon carbide", "design": {"channel": "GaN", "host": "Si", "guest": "Mg", "share": 0.4, "nitrogen": 0}, "what": "band alignment of amorphous Si₀.₆Mg₀.₄O₁.₆ on GaN(0001)", "method": "The line-up is the mean of 10 stacks in r²SCAN, and the insulator's edges are the median of 6 vibrating cells in dielectric-dependent PBE0. All were quenched with the learned potential PET-MAD. The channel's edges are HSE06's, with spin–orbit coupling. The code is our DFT code, but for the channel's lattice and spin–orbit shift and the permittivity, which are VASP's. The interfaces are abrupt, with no interlayer. A stack has a gap if r²SCAN gives it over 0.3 eV at its one k-point. The others are averaged in, and the barriers are unsound if they are the majority. The optical permittivity is from r²SCAN in VASP.", "check_against_measurements": {"summary": "Barriers for holes were compared with 18 photoemission values from three groups, mostly of simple oxides on GaN. A change of insulator within one group's values was 0.63 eV off, against 1.03 eV for predicting no change, but among the metal oxides alone it was hardly better than predicting no change. Barriers for electrons failed the same check (1.6 eV off, no better than no change), and oxynitrides, the interface's own dipole and the other properties are unchecked.", "properties": {"barrier for holes": {"bar": "missed, with an error in a change of 0.63 eV, where 0.5 was allowed and predicting no change gives 1.03", "least_change_taken_as_resolved": "0.65 eV"}}, "failed": {"barrier for electrons": "an error in a change of 1.63 eV, against a bar of 0.50 and 1.60 for predicting no change"}}, "known_limit": "Against 12 measured cases on GaN and SiC, ten of this method's conduction edges were within about 0.8 eV, as often high as low. MgO's was about 3 eV too low, and that of an oxide of Al and Ti 1.5 eV too high. So a change in the barrier for electrons between insulators was no better than predicting none.", "caveats": ["By our own rule, a cell is partly crystallised if its cations' strongest Bragg peak is over half a perfect crystal's. Glassy ones have 0.15 to 0.4 of it, and some lie between.", "The hybrid's gaps of these glasses can miss those of real films by about 2 eV either way. Silica's is 9.9 eV against a measured 8.9 (Afanas'ev and Stesmans, 2000), and MgO's barriers on GaN are 2.3 eV for holes and 0.1 for electrons, against a measured 1.2 and 2.8 (Supardan and colleagues, 2019)."], "against_photoemission": "This very pair wasn't compared. In the check's SiO₂ on GaN, the barrier for holes is within 0.1 eV of the median of 2 series of measurements (whose values span 1.2 eV). This design may miss by another amount.", "percent_of_stacks_with_a_gap": 100.0, "channel_gap_ev": 3.154, "values": {"electron_barrier_ev": 3.614, "hole_barrier_ev": 1.236, "insulator_gap_ev": 8.004, "density_g_cm3": 2.463, "optical_permittivity": 2.311}, "standard_errors_of_sampling": {"electron_barrier_ev": 0.199, "hole_barrier_ev": 0.213, "insulator_gap_ev": 0.13, "density_g_cm3": 0.045, "optical_permittivity": 0.027}, "partly_crystallised_but_counted_with_the_rest": {"stacks": "0 of 10", "cells_of_the_glass": "0 of 6"}, "definitions": "The barrier for holes is the channel's valence edge less the insulator's, and that for electrons is the insulator's conduction edge less the channel's. By our own rule, the glass's valence edge passes over one filled level for every 20 anions, which in oxides usually puts it 0.2 to 0.7 eV under the highest, and with nitrogen can put it further. Its conduction edge passes over up to as many empty levels that are spread over fewer than ten atoms.", "run_times": ["r²SCAN and HSE06 on the channel's crystal in our DFT code (4 atoms): 11 s on 16 vCPUs (Intel Xeon).", "melt, quench and vibrations of the glass with PET-MAD, 6 runs (117 atoms): 1,470 to 2,475 s each on 4 vCPUs (AMD EPYC, Intel Xeon).", "r²SCAN relaxation of the glass in our DFT code, 6 runs (117 atoms): 83 to 596 s each on 16 vCPUs (AMD EPYC, Intel Xeon).", "levels of the glass in our DFT code, once with HSE06 and twice with dielectric-dependent PBE0, 6 runs (117 atoms): 192 to 571 s each on 16 vCPUs (AMD EPYC, Intel Xeon).", "melt and quench of the insulator on the channel with PET-MAD, 10 runs (307 atoms): 1,361 to 2,527 s each on 16 vCPUs (AMD EPYC, Intel Xeon).", "r²SCAN relaxation of the stack in our DFT code, 10 runs (397 atoms): 345 to 885 s each on 16 vCPUs (AMD EPYC, Intel Xeon)."]}